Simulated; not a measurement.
{"material": "ZnO with Mg on 33.3% of the cation sites, as a (0001) film at 0% biaxial strain", "series": ["ZnO with n Mg on cation sites, in a cell of 48 formula units, as a film at 0% strain: the number n changes", "ZnO with 16 Mg on cation sites, in a cell of 48 formula units, as a film: the strain changes"], "method": "Plane-wave PAW DFT in our DFT code, with static nuclei, in a neutral periodic cell of 48 formula units, Zn32Mg16O48. Structures were searched with the learned potential PET-MAD, which also proposed the steps, and relaxed on r²SCAN+rVV10's forces at the k-point (¼, ¼, ¼). Values in r²SCAN, PBEsol and LDA are each relaxed again in that functional, on its own lattice, and HSE06's are single points on the r²SCAN+rVV10 structures. Energies, gaps and charges are taken on four k-points that include Γ, after a search for lower electronic states, which also tries spin in the main method, and in the others if the gap is narrow. A gap is between the last filled and the first empty level there, a defect's included. The smooth cutoff is centred at 570 eV, or 510 eV in HSE06. The film is a bulk cell with no surfaces, whose plane is held at this strain from the same composition's stress-free wurtzite phase (positive is tensile). Its height is free. The cations are in one fixed quasi-random arrangement. Coordinations are Hoppe's effective ones, with their weighted bond lengths. The layered structure is the wurtzite's own cell, relaxed with each column's mean buckling held at zero, so it needn't be a minimum. Two cells' levels are lined up by the mean electrostatic potential at their O atoms. There is no vibrational, surface or interface energy.", "known_errors": ["The checks against measurements give mean differences, for r²SCAN+rVV10 unless another method is named. Our marks were set beforehand. A value's is in brackets, and changes between compositions or stresses have to be within 50% of their size, with 80% going the right way.", "The lattice constant a, against AlScN and GaScN films: 0.8% off on 13 values (mark 1%); the changes are 31% off; 9 of 9 go the right way. This met our marks.", "The ratio c/a, against AlScN, AlBN, GaScN and ZnMgO films: 0.9% off on 20 values (mark 1.5%); the changes are 33% off; 12 of 12 go the right way. This met our marks.", "The HSE06 gap, against AlScN, AlBN, AlYN and ZnMgO films: 12% off on 13 values (mark 10%); the changes are 39% off; 7 of 8 go the right way. This missed our marks.", "The dopant's share past which rock salt is lower than wurtzite, against where it first appears in films: 33% off on 4 values (mark 25%). This missed our marks. It's 49% against 35 to 40% in AlScN, 37% against 58% in ZnMgO, and 19% against 30% in AlCrN.", "Other dopants weren't checked, nor the effects of vacancies or strain.", "VASP's r²SCAN+rVV10 differs by 1% on 7 energies (of 339 meV per formula unit on average).", "In undoped crystals, on 33 energies (of 350 meV per formula unit on average), the differences from the RPA are 3% for r²SCAN+rVV10, 5% for r²SCAN, 9% for PBEsol, 6% for LDA and 4% for HSE06.", "A doped cell's stress-free phases are searched twice, the second time harder. So a lower form may remain.", "Another quasi-random arrangement of the dopants changed 36 energies between phases by 5% on average, and 27 meV per formula unit at most."], "energy_over_the_wurtzite_phase_meV_per_formula_unit": {"layered hexagonal (held flat)": {"r²SCAN+rVV10": 201.1, "r²SCAN": 204.1, "PBEsol": 198.7, "LDA": 211.2, "HSE06": 237.1, "methods_agree_on_the_sign": "yes"}}, "lowest_of_these": {"r²SCAN+rVV10": "wurtzite", "r²SCAN": "wurtzite", "PBEsol": "wurtzite", "LDA": "wurtzite", "HSE06": "wurtzite"}, "changes": {"from": "ZnO with Mg on 33.3% of the cation sites, stress-free", "the layered hexagonal (held flat) phase's energy over the wurtzite phase's, in meV per formula unit": {"r²SCAN+rVV10": 158.9, "r²SCAN": 150.4, "PBEsol": 143.4, "LDA": 161.3, "HSE06": 169.7, "methods_agree_on_the_sign": "yes"}, "the wurtzite phase's gap, in eV": {"r²SCAN+rVV10": 0.0, "r²SCAN": 0.0, "PBEsol": 0.0, "LDA": 0.0, "HSE06": 0.0, "methods_agree_on_the_sign": "too close to tell"}, "the wurtzite phase's last filled and first empty levels, in eV": {"HSE06": [0.0, 0.0]}}, "phases": {"wurtzite": {"search": "PET-MAD relaxed 17 starts, of which 17 kept this phase, and r²SCAN+rVV10 refined 1.", "r²SCAN+rVV10": {"a_A": 3.239, "c_A": 5.158, "c_over_a": 1.593, "mean_u": 0.3831, "least_and_most_buckling_of_a_column_A": [0.6, 0.61], "volume_per_cation_site_A3": 23.43, "by_element": {"Zn": {"coordination": 4.0, "bond_A": 1.971, "bader_charge_e": 1.28}, "Mg": {"coordination": 4.0, "bond_A": 1.961, "bader_charge_e": 1.73}, "O": {"coordination": 4.0, "bond_A": 1.968, "bader_charge_e": -1.43}}, "mean_stress_in_the_plane_GPa": 0.0}, "r²SCAN": {"a_A": 3.247, "c_A": 5.173}, "PBEsol": {"a_A": 3.245, "c_A": 5.179}, "LDA": {"a_A": 3.205, "c_A": 5.118}, "gap_eV": {"r²SCAN+rVV10": 2.03, "r²SCAN": 2.07, "PBEsol": 1.48, "LDA": 1.59, "HSE06": 3.34}}, "layered hexagonal (held flat)": {"r²SCAN+rVV10": {"a_A": 3.239, "c_A": 4.679, "c_over_a": 1.445, "mean_u": 0.5, "least_and_most_buckling_of_a_column_A": [0.0, 0.0], "volume_per_cation_site_A3": 21.25, "by_element": {"Zn": {"coordination": 3.3, "bond_A": 1.886, "bader_charge_e": 1.29}, "Mg": {"coordination": 3.9, "bond_A": 1.917, "bader_charge_e": 1.74}, "O": {"coordination": 3.4, "bond_A": 1.896, "bader_charge_e": -1.44}}, "mean_stress_in_the_plane_GPa": -21.8}, "r²SCAN": {"a_A": 3.247, "c_A": 4.716}, "PBEsol": {"a_A": 3.245, "c_A": 4.737}, "LDA": {"a_A": 3.205, "c_A": 4.651}, "gap_eV": {"r²SCAN+rVV10": 2.37, "r²SCAN": 2.39, "PBEsol": 1.81, "LDA": 1.97, "HSE06": 3.76}, "last_filled_and_first_empty_levels'_shifts_from_the_wurtzite_phase_eV": {"HSE06": [0.09, 0.52]}}}, "r²SCAN+rVV10_structure_of_the_wurtzite_phase": {"cell_A": [[9.716, 0.0, 0.0], [0.0, 11.219, 0.0], [0.0, 0.0, 10.316]], "fractional_positions": {"Zn": "0.0000 0.0000 0.9981; 0.1691 0.2486 0.9995; 0.9999 0.1657 0.2484; 0.0002 0.0002 0.4989; 0.1654 0.2520 0.4997; 0.0000 0.1682 0.7492; 0.1696 0.4169 0.7512; 0.9988 0.6654 0.2493; 0.1657 0.9162 0.2509; 0.9995 0.4986 0.5010; 0.0009 0.6673 0.7511; 0.1666 0.9163 0.7504; 0.3335 0.1669 0.2524; 0.5011 0.4162 0.2516; 0.5012 0.2500 0.5016; 0.3360 0.5008 0.0026; 0.4990 0.7509 0.0001; 0.5011 0.9168 0.2502; 0.4996 0.7492 0.5002; 0.4990 0.9158 0.7509; 0.8321 0.2490 0.9994; 0.6667 0.1653 0.2503; 0.6668 0.9987 0.5008; 0.8330 0.2501 0.4998; 0.6664 0.1676 0.7505; 0.8330 0.4172 0.7513; 0.6643 0.4999 0.0007; 0.8333 0.9154 0.2497; 0.6688 0.5004 0.5005; 0.8323 0.7487 0.5007; 0.6667 0.6673 0.7509; 0.8346 0.9179 0.7499", "Mg": "0.1660 0.4162 0.2484; 0.0003 0.4998 0.9982; 0.1652 0.7503 0.0003; 0.1645 0.7503 0.4997; 0.3320 0.0007 0.0004; 0.4994 0.2515 0.0000; 0.3330 0.9997 0.4993; 0.3329 0.1659 0.7492; 0.5006 0.4177 0.7488; 0.3339 0.6682 0.2507; 0.3327 0.5001 0.4997; 0.3329 0.6661 0.7510; 0.6679 0.0001 0.9979; 0.8329 0.4163 0.2483; 0.8348 0.7503 0.9978; 0.6667 0.6676 0.2486", "O": "0.9997 0.9993 0.1904; 0.1671 0.2497 0.1915; 0.9998 0.1669 0.4406; 0.1670 0.4176 0.4392; 0.0007 0.0010 0.6908; 0.1675 0.2504 0.6915; 0.0003 0.1672 0.9410; 0.1679 0.4169 0.9436; 0.9996 0.4983 0.1891; 0.1668 0.7492 0.1914; 0.9993 0.6658 0.4417; 0.1670 0.9163 0.4422; 0.0010 0.4996 0.6932; 0.1676 0.7496 0.6908; 0.0004 0.6662 0.9425; 0.1673 0.9162 0.9422; 0.3332 0.0002 0.1917; 0.5000 0.2499 0.1908; 0.3333 0.1667 0.4441; 0.5002 0.4171 0.4440; 0.3331 0.0002 0.6903; 0.4989 0.2508 0.6937; 0.3353 0.1659 0.9399; 0.4996 0.4166 0.9394; 0.3333 0.5008 0.1949; 0.4999 0.7499 0.1922; 0.3311 0.6667 0.4418; 0.4995 0.9166 0.4420; 0.3349 0.5010 0.6902; 0.4992 0.7492 0.6923; 0.3317 0.6674 0.9419; 0.4994 0.9182 0.9427; 0.6672 0.9995 0.1889; 0.8330 0.2498 0.1915; 0.6666 0.1656 0.4418; 0.8336 0.4162 0.4391; 0.6664 0.0001 0.6928; 0.8329 0.2507 0.6912; 0.6649 0.1666 0.9423; 0.8330 0.4168 0.9431; 0.6669 0.5007 0.1926; 0.8328 0.7493 0.1887; 0.6662 0.6667 0.4394; 0.8334 0.9159 0.4414; 0.6672 0.5007 0.6919; 0.8337 0.7504 0.6925; 0.6669 0.6675 0.9431; 0.8333 0.9163 0.9412"}}, "run_times": ["one phase's search with PET-MAD, and its r²SCAN+rVV10 relaxations in our DFT code (96 atoms): 125 s on 4 vCPUs (AMD EPYC).", "one phase's search with PET-MAD, and its r²SCAN+rVV10 relaxations in our DFT code (96 atoms): 111 s on 8 vCPUs (AMD EPYC).", "one phase's r²SCAN+rVV10 relaxations in our DFT code as a clamped film, with starts and steps from PET-MAD (96 atoms): 98 s on 8 vCPUs (AMD EPYC).", "one route's r²SCAN+rVV10 relaxations and elastic bands in our DFT code, with starts and steps from PET-MAD (96 atoms): 406 s on 8 vCPUs (AMD EPYC).", "r²SCAN+rVV10 single points in our DFT code, with a search for lower electronic states and Bader charges (96 atoms): 483 s on 16 vCPUs (Intel Xeon Platinum 8259CL).", "the phases, bands and saddle relaxed again in r²SCAN, in our DFT code, with steps from PET-MAD (96 atoms): 2,593 s on 8 vCPUs (Intel Xeon).", "r²SCAN single points in our DFT code, with a search for lower electronic states (96 atoms): 177 s on 16 vCPUs (Intel Xeon).", "the phases, bands and saddle relaxed again in PBEsol, in our DFT code, with steps from PET-MAD (96 atoms): 1,946 s on 8 vCPUs (Intel Xeon).", "PBEsol single points in our DFT code, with a search for lower electronic states (96 atoms): 28 s on 16 vCPUs (AMD EPYC).", "the phases, bands and saddle relaxed again in LDA, in our DFT code, with steps from PET-MAD (96 atoms): 888 s on 8 vCPUs (Intel Xeon).", "LDA single points in our DFT code, with a search for lower electronic states (96 atoms): 62 s on 16 vCPUs (Intel Xeon 6975P-C).", "HSE06 single points in our DFT code, with a search for lower electronic states (96 atoms): 29 s on one H100."]}